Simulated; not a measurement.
{"fragment": "SiH4", "formula": "SiH4", "covered_by": "PF3*, 5 in the cell, or 4.0 a nm²", "face": "tetragonal MoSi₂(112)", "about": "Part of a network of reactions for the thermal atomic layer deposition of MoSi2 on itself. The slab was cut from the crystal at rev-vdW-DF2's lattice (a = 3.215, c = 7.867 Å), and is 8.3 Å thick, with its lowest 57% of atoms held and Si outermost. In rev-vdW-DF2 it had the lowest surface energy of 19 endings of 9 low-index faces that aren't polar, each in its smallest cell, at chemical potentials midway between those of the film's equilibria with its two neighbouring solids. In rev-vdW-DF2's tests of this slab with Cl, CO and an adatom, a finer k-mesh than the energies' moved an energy of adsorption by up to 0.02 eV (1.8%), a wider cell (where the site was the same) by 0.03 eV (2.3%), and more held layers by 0.09 eV (7.4%), where the percentages are of those energies' mean size. Its outer atoms shift off their symmetric places, in patterns that lie within 0.02 eV a cell of one another. The film is taken to be this form of the crystal, though it may grow in another, or be amorphous.", "method": "Plane-wave PAW DFT in our DFT code. rev-vdW-DF2 made the structures and vibrations, from starts that learned potentials proposed, and r²SCAN+rVV10, optB88-vdW and RPBE are single points on those structures. optB88-vdW is close kin to rev-vdW-DF2, so their agreement shows little. RPBE has no dispersion, so it binds large fragments too weakly, to the slab and to each other. A star marks what is adsorbed. Energies are electronic, with no zero-point energy unless they say so. PET-MAD ran with D3 dispersion. The slab is Mo24Si60, with its lowest 48 atoms held, in a cell of 1.24 nm² by 30 Å, with a dipole correction. Its k-mesh is 2×2 shifted for structures and 3×3 for energies, which are extrapolated from a Gaussian smearing of 0.2 eV. Each energy had a search for lower electronic states. rev-vdW-DF2's also tested for a magnet, and the other methods have spin only where it found one. In a bond or a structure the slab's atoms are marked (s) and the layer's (l), and z is from the slab's highest atom under the layer alone. Atoms count as bonded within 1.22 times the sum of their covalent radii plus 0.1 Å, and hollows of different stacking aren't told apart. Wavenumbers are with the slab held still, so by the reduced mass the stretch of a bond to one of its atoms is too low, by up to about half where that atom is much the lighter. The layer is held still too, so the stretch of a heavy atom's bond to one of its light atoms can be several times too low. The layer's copies are spectators, and whatever the equation names is added to them. Every structure has that same count, which stay whole on the slab but are arranged anew, and its energy is taken against the layer alone, as its own search arranged it, which needn't be the lowest way. What is added can squeeze the spectators into the rest of a small cell, which can cost more than on a wide face at this coverage. Only a metal atom that is added, bare or in a complex, may bond to spectators, and not if one of its ligands is their like. Any other bond to one counts as another species, and so as another step. Whether such a layer would form, or last at a process's temperature, isn't tested here.", "the_layer_alone_in_rev-vdW-DF2": {"copies_by_their_bonds": {"P to 1 Si": 3, "P to 1 Mo and 1 Si": 2}}, "known_errors": ["Against 9 binding energies of H, O and small molecules on Ru, Rh and Ir, derived from measurements, the mean absolute error was 0.33 eV (29% of the mean size) in rev-vdW-DF2, 0.49 (43%) in r²SCAN+rVV10, 0.33 (29%) in optB88-vdW and 0.29 (25%) in RPBE. In rev-vdW-DF2, all of them were too strong. RPBE's error is mostly that of NH₃ and two alkanes, which it binds too weakly or not at all. In rev-vdW-DF2, 7 differences between them of over 0.2 eV (0.61 on average) were 25% off, and 100% had the right sign. So rev-vdW-DF2 missed our pass mark (0.2 eV and 25%, with differences under 50% off and 85% right in sign). Trends between faces are barely tested. No measured case had a halogen, a precursor or a large ligand, or was on Mo or a compound.", "That check is of clean faces. Among spectators only two values were checked, water's binding among O on Ru and CO's barrier to burning among O on Rh (with 0.44 of a layer, against the measured 0.5), and the mean absolute error was 0.18 eV (20% of the mean size) in rev-vdW-DF2, 0.33 (37%) in r²SCAN+rVV10, 0.18 (21%) in optB88-vdW and 0.27 (30%) in RPBE. These are too few for a pass.", "A lower arrangement may exist. A fragment that is no step's reactant has seldom had such a start.", "Of 161 random states and tops on covered faces, a search twice as long from another seed found one lower by over 0.1 eV for 29 (18%), by 1.12 eV at most, and only a higher one for 25. It found one for 1 of the 2 that had none.", "In 14 random cases with no spin in the narrower cells, VASP's r²SCAN+rVV10 gave the saddles' heights over their two ends within 0.008 eV of this program's on average (1.0% of their mean size), and 0.04 eV at worst."], "search": "The learned potential PET-MAD relaxed 56 starts, and then 32 changes to the lowest. The starts brought the free molecule down onto the layer or into a hole in it, or took its poses from the clean face, so a lower form may lie behind a barrier. Some were set aside, as a spectator rose out of contact with the slab (4 starts); two spectators came within bonding distance (3 starts); a spectator broke up (2 starts). Another learned potential relaxed the lowest again. DFT relaxed 6 of the proposed structures.", "reaction": "SiH4(g) → SiH4*", "its_energy_eV": {"covered": {"rev-vdW-DF2": -0.34, "r²SCAN+rVV10": -0.35, "optB88-vdW": -0.42, "RPBE": 0.1, "range": "0.52 eV, 172% of their mean size (0.08 eV without RPBE)", "signs": "differ, but only by RPBE's"}, "clean": {"rev-vdW-DF2": -0.23, "r²SCAN+rVV10": -0.22, "optB88-vdW": -0.28, "RPBE": 0.1}}, "rise_from_the_clean_face_eV": {"rev-vdW-DF2": -0.11, "r²SCAN+rVV10": -0.13, "optB88-vdW": -0.14, "RPBE": -0.01, "range": "0.13 eV, of values near zero (0.03 eV without RPBE)", "signs": "too near zero to tell"}, "in_rev-vdW-DF2": {"bonded": "no bond to the slab", "bonded_on_the_clean_face": "no bond to the slab", "bonds_to_the_slab_Å": "none, and the nearest contact is 2.06 Å", "own_bonds_Å": {"Si1–H2": 1.49, "Si1–H3": 1.49, "Si1–H4": 1.49, "Si1–H5": 1.53}, "bader_charge_e": 0.07, "bader_charges_e": {"Si1": 2.59, "H2": -0.63, "H3": -0.63, "H4": -0.63, "H5": -0.63}, "work_function_eV": {"the_layer_alone": 5.23, "with_it": 4.88}, "wavenumbers_cm-1": "48 77 85 152 161 206 836 854 862 921 923 1832 2181 2204 2211", "to_the_nearest_spectators_Å": ["H3–F(l) 2.96", "Si1–F(l) 3.41", "Si1–F(l) 3.56"], "structure_Å": "Si1 0.00 0.00 3.29; H2 -1.25 0.78 3.52; H3 -0.22 -1.46 3.44; H4 1.12 0.49 4.14; H5 0.40 0.24 1.83; F(l) -0.04 -3.87 1.73; F(l) -3.04 -1.43 2.68; F(l) 3.13 -0.68 1.72"}, "doubts": ["Some of these results are doubtful; see the notes after them."], "notes_on_the_results": {"doubts": ["SiH4*, with the layer, moves an atom of the slab by about 1.21 Å, so it doesn't simply lie on the face as that was cut.", "In rev-vdW-DF2 2 of 6 starts of SiH4* didn't stay as they were. The lowest of those bonded to a spectator, or changed or pushed off one, 0.48 eV above the given state."]}, "run_times": ["a search for a fragment's layers with the learned potential PET-MAD (112 atoms): 2,084 s on 16 vCPUs (AMD EPYC).", "anneals by molecular dynamics, and relaxations with a learned potential, and not DFT (104 atoms): 115 s on one shared H100.", "relaxations with a learned potential, and not DFT, 2 runs (104 to 109 atoms): 2 s each on one shared H100.", "rev-vdW-DF2 relaxation of a slab in our DFT code, 11 runs (104 to 109 atoms): 217 to 754 s each on 16 vCPUs (AMD EPYC, Intel Xeon).", "rev-vdW-DF2 single point on a slab in our DFT code, with a search for lower electronic states, 6 runs (104 to 109 atoms): 20 to 973 s each on 16 vCPUs (AMD EPYC, Intel Xeon).", "a search for a fragment's poses with the learned potential PET-MAD (89 atoms): 135 s on 16 vCPUs (AMD EPYC).", "a search for a fragment's poses among spectators with the learned potential PET-MAD (109 atoms): 397 s on 16 vCPUs (AMD EPYC).", "r²SCAN+rVV10 single point on a slab in our DFT code, with a search for lower electronic states, 3 runs (104 to 109 atoms): 125 to 531 s each on 16 vCPUs (AMD EPYC, Intel Xeon).", "optB88-vdW single point on a slab in our DFT code, with a search for lower electronic states, 3 runs (104 to 109 atoms): 56 to 135 s each on 16 vCPUs (AMD EPYC, Intel Xeon).", "RPBE single point on a slab in our DFT code, with a search for lower electronic states, 3 runs (104 to 109 atoms): 67 to 144 s each on 16 vCPUs (Intel Xeon).", "rev-vdW-DF2 force constants of an adsorbate by finite differences in our DFT code (109 atoms): 949 s on 16 vCPUs (Intel Xeon)."]}